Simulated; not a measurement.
{"property": "migration barrier of a dopant or an impurity", "host": "TiO2", "host_structure": "anatase", "guest": "P", "defect": "interstitial P", "charge": 5, "unpaired_electrons": 0, "choice_of_charge": "A rough first look in r²SCAN tried the charges +5, +3, +1 and −1, and set aside +1, for which it had no lowest form that held its carriers. This one was taken as the lowest of the rest over part of the gap. It needn't be the stable one at a given Fermi level.", "definition": "The highest point of the lowest path that was found on which the guest can travel without end in at least one direction, counted from the defect's lowest form (a form is a relaxed local minimum), at a fixed charge and spin. As for diffusion in equilibrium, the path needn't pass through that form, though a guest that starts there has to get out of it first. The guest may take a host atom's site while that atom stays beside it (within 3.3 Å for the lowest form, unless the path has a lower one, and about 4.7 Å on the way, or 0.3 Å more in the larger cell). It leaves out the energy to form the defect, and any trapping at others.", "method": "Plane-wave PAW DFT in our DFT code, on the host's r²SCAN lattice, with the supercell fixed and all atoms free. Forms were relaxed from many starts and joined by climbing-image elastic bands, in r²SCAN at 420 eV, in 96 sites with one mean-value k-point. The search then went on from its low forms and hops in 216 sites with one mean-value k-point. In all it took 101 relaxations and 93 bands in r²SCAN. r²SCAN's barrier is from single points on the deciding structures, at 520 eV with 2×2×2 k-points. HSE06's adds to each of those the change from r²SCAN to HSE06 in the 96-site cell, where both relaxed the forms and the bands. HSE06 had no search of its own. The barrier has no spin polarisation. Single points at 420 eV, with the searches' k-points, then tested the lowest form and the highest saddle against r²SCAN's triplet and, if that lay under 2.5 eV above, against a start with opposite spins. Warnings about magnetism can come from those. A charged cell has a uniform background, and no correction, which would nearly cancel in a barrier. There is no zero-point, thermal, spin–orbit or added dispersion term.", "known_errors": "Against measured barriers of interstitials, r²SCAN missed 13 in covalent semiconductors, mostly silicon, by 0.11 eV on average (at worst 0.75 too low); 5 of H, Li and He in TiO₂, SnO₂ and In₂O₃ by 0.42 eV on average (at worst 1.15 too low); and 10 loosely measured ones, most in nitrides, by 0.43 eV on average (at worst 1.15 too low). HSE06 did about as well. None was of a halogen or in HfO₂, ZrO₂ or Al₂O₃, and a measured barrier can include trapping or be along a harder direction. The search can miss a lower form or path. A second one, with other random starts and twice the effort, moved 3 of 97 barriers by over 0.1 eV. VASP, on the same structures, came within 0.02 eV of 18 r²SCAN barriers of closed-shell defects in hosts with a gap, on average, and 0.11 at worst.", "migration_barrier_eV": {"r2SCAN": 2.37, "HSE06": 2.49}, "r2SCAN_barrier_is_for_travel": "in all three dimensions", "directions": {"about": "These are r²SCAN's as relaxed, and those by extent count from form A. Directions and planes are in the conventional cell, and stand for their equivalents, which together may span more dimensions than one path does. All but the lowest had a lighter search, and so are upper bounds.", "r2SCAN_barriers_by_extent_of_travel_eV": {"in all three dimensions": 2.37}}, "path": {"about": "Structures and energies here are r²SCAN's as relaxed, before the final single points, and energies count from form A. A letter stands for all of a form's copies by symmetry, and a hop may be taken either way. Up to five of the lowest forms are listed, with those on the path. Other atoms than those named may lie well off their sites.", "forms": {"A": {"r2SCAN_energy_eV": 0.0, "is": "P between the sites. Nearest to the guest are 5 O at 1.57 to 1.70 Å."}, "B": {"r2SCAN_energy_eV": 0.56, "is": "P 0.5 Å from a site of Ti, with a displaced Ti atom 2.8 Å from it. Nearest to the guest are 4 O at 1.53 to 1.55 Å."}, "C": {"r2SCAN_energy_eV": 0.95, "is": "P between the sites. Nearest to the guest are 4 O at 1.54 to 1.55 Å."}, "D": {"r2SCAN_energy_eV": 1.2, "is": "P 0.5 Å from a site of Ti, with a displaced Ti atom 3.1 Å from it. Nearest to the guest are 4 O at 1.53 to 1.58 Å."}, "E": {"r2SCAN_energy_eV": 1.8, "is": "P between the sites. Nearest to the guest are 4 O at 1.57 Å."}, "F": {"r2SCAN_energy_eV": 2.31, "is": "P between the sites. Nearest to the guest are 6 O at 1.66 to 1.77 Å."}}, "hops": [{"hop": 1, "between": ["C", "A"], "largest_moves": "O by 0.7 Å and P by 0.5 Å", "r2SCAN_energies_along_it_eV": [0.95, 1.09, 0.7, 0.13, 0.0]}, {"hop": 2, "between": ["F", "C"], "largest_moves": "P by 0.8 Å, O by 0.7 Å and O by 0.7 Å", "r2SCAN_energies_along_it_eV": [2.31, 2.37, 1.95, 1.13, 0.95], "is_the_highest": true}], "a_sequence_of_hops_that_repeats": [1, 2, 2, 1], "at_the_highest_saddle": "Nearest to the guest are 5 O at 1.63 to 1.84 Å and 1 O at 2.06 Å."}, "r2SCAN_as_relaxed_by_sites_in_the_supercell_eV": {"96": 2.22, "216": 2.37, "96, for the larger cell's form and saddle": 2.24}, "structures": {"about": "The cells are the host's r²SCAN ones. The atoms are those within 4.5 Å of the guest, in Å from it, as r²SCAN relaxed them. The saddle needn't lie beside the lowest form.", "space_group": "I4_1/amd (141)", "conventional_cell_ang": [[3.778, 0.0, 0.0], [0.0, 3.778, 0.0], [0.0, 0.0, 9.583]], "supercell_ang": [[0.0, 11.334, -9.583], [-11.334, 0.0, -9.583], [-11.334, 0.0, 9.583]], "lowest_form": ["P 0.00 0.00 0.00", "O 0.00 0.00 1.57", "O 0.00 -1.47 -0.64", "O 0.00 1.47 -0.64", "O -1.70 0.00 -0.11", "O 1.70 0.00 -0.12", "Ti 2.08 0.00 1.99", "Ti -2.08 0.00 1.99", "Ti 2.06 -2.04 -0.45", "Ti -2.06 -2.04 -0.45", "Ti -2.06 2.04 -0.45", "Ti 2.06 2.04 -0.45", "O 2.02 1.88 1.51", "O 2.02 -1.88 1.51", "O -2.02 -1.88 1.51", "O -2.02 1.88 1.51", "O 0.00 0.00 -3.24", "Ti 0.00 -1.91 -2.96", "Ti 0.00 1.91 -2.96", "O -1.84 1.96 -2.37", "O 1.84 1.96 -2.37", "O -1.84 -1.96 -2.37", "O 1.84 -1.96 -2.37", "O -1.74 0.00 3.79", "O 1.74 0.00 3.79", "O -1.80 -3.80 -0.07", "O 1.81 -3.80 -0.07", "O 1.80 3.80 -0.07", "O -1.81 3.80 -0.07", "O 3.82 -1.85 -0.83", "O 3.82 1.85 -0.83", "O -3.82 -1.85 -0.83", "O -3.82 1.85 -0.83", "O 0.00 -3.70 2.35", "O 0.00 3.70 2.35"], "highest_saddle": ["P 0.00 0.00 0.00", "O -1.09 0.05 -1.21", "O 0.83 0.05 1.40", "O 0.82 -1.30 -0.65", "O 0.79 1.37 -0.62", "O -0.96 -1.37 0.76", "O -1.01 1.60 0.81", "Ti 0.97 -2.03 1.42", "Ti -1.24 -2.04 -1.19", "Ti 0.92 2.14 1.40", "Ti -1.23 2.14 -1.15", "O 2.93 0.05 -1.50", "O 2.73 -1.97 0.89", "O -3.04 0.06 1.70", "O 2.71 2.08 0.88", "Ti 2.86 -1.81 -1.11", "Ti 2.85 1.91 -1.09", "O -2.98 -1.99 -0.68", "O -1.13 -1.80 -3.03", "O -2.98 2.09 -0.69", "O -1.11 1.91 -3.02", "Ti -1.05 0.07 -3.59", "Ti -3.05 -1.80 1.32", "O 0.90 -1.80 3.24", "Ti -3.02 1.94 1.33", "O 0.89 1.91 3.23", "Ti 0.83 0.06 3.83", "O 0.84 0.05 -3.85", "O -0.90 -3.77 -1.45", "O 0.67 -3.77 1.67", "O -1.06 0.05 4.08", "O -0.90 3.87 -1.44", "O 0.69 3.89 1.68", "Ti 2.75 0.06 -3.48", "O 2.74 -1.83 -3.06"]}, "warnings_in_any_run_including_those_set_aside": {"cutoff_below_recommended": "The cutoff of 420 eV is below the recommended 500 eV.", "lost_moment": "An atom or the cell lost its initial magnetic moment.", "changed_spin": "The magnetic moment of an atom or the cell changed by 0.1 Bohr magnetons between two SCF runs.", "neb_end_point": "The first end point is at least 0.915 eV higher than another geometry on the same side of the energy maximum, so the barrier from this end point is underestimated."}, "run_times": ["a first look at one charge, with several r²SCAN relaxations side by side, in our DFT code (97 atoms): 647 s on 16 vCPUs (AMD EPYC).", "a stretch of the search, which is many r²SCAN relaxations and elastic bands, in our DFT code, 4 runs (97 to 217 atoms): 1,016 to 6,255 s each on 16 vCPUs (AMD EPYC).", "r²SCAN single point, in our DFT code, 2 runs (97 atoms): 22 to 23 s each on 16 vCPUs (AMD EPYC).", "r²SCAN single point, at the higher cutoff and on the finer mesh, in our DFT code, 3 runs (217 atoms): 208 to 218 s each on 16 vCPUs (AMD EPYC).", "relaxations in r²SCAN and then in HSE06, in our DFT code (97 atoms): 100 s on 16 vCPUs (AMD EPYC).", "elastic bands in r²SCAN and then in HSE06, with their ends' relaxations, in our DFT code, 2 runs (97 atoms): 393 to 408 s each on 16 vCPUs (AMD EPYC).", "HSE06 single point, in our DFT code (97 atoms): 77 s on 16 vCPUs (AMD EPYC).", "r²SCAN single points that test a closed shell against spin-polarised states, in our DFT code, 3 runs (97 to 217 atoms): 69 to 255 s each on 16 vCPUs (AMD EPYC)."]}